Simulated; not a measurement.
{"formula": "TlMnF6", "space_group": "P-1", "property": "relaxed structure and formation energy", "method": {"name": "r²SCAN+U (U = 1.7 eV on Mn)", "program": "our DFT code", "known_error": "On oxides and halides with a U in our tests, it missed measured formation enthalpies by 0.03 eV per atom and volumes by 1% on average. Its competing phases and elements may have used any of our builds. Put on one zero, their energies agreed within 0.13 meV per atom in nine of ten, but about one magnetic run in fifty ended in another state."}, "notes": ["A learned potential took the relaxation's first steps, and DFT finished it. No distortion of lower symmetry was looked for, except any that an order of spins or orbitals brings, so the crystal may be unstable against one.", "The values with spin–orbit coupling rest on a further run, with no atom moved and the spins started along c. All the others leave it out. In our tests on six compounds, our DFT code and VASP differed by 0.01 eV per atom on average in the coupling's effect on the formation energy.", "The hull is built from a list of measured and predicted phases of these elements, in the same method. Most of those were relaxed by a learned potential and then loosely by DFT, which in a few left the potential's cell as it was.", "The energies of the metals with a U, and of O₂, F₂ and Cl₂, each have a shift that is fitted to measured formation enthalpies.", "In our tests on fluorides of Cr and Co, the method favoured the metal's higher valence by about 0.2 eV per metal atom, which bears on the energy above the hull.", "A label such as F1 counts that element's sites, in the structure's order.", "The formation energy is relative to hcp Tl, Mn's fitted energy and F₂'s fitted energy.", "Our list of phases has no other structure of this formula, so none was compared.", "Its gap is called direct or indirect in the zone of the magnetic cell, which is twice as large as the crystal's primitive cell and folds its bands.", "In our tests on five chlorides and bromides, the gap in r²SCAN with a U was up to 1.5 eV too narrow. We have tested no fluoride, whose gap may be several eV too narrow.", "r²SCAN+U can choose the wrong magnetic order, or give one to a crystal that really has none."], "caution": "Some of these results are doubtful; see the notes after them.", "values": {"formation_energy_eV_per_atom": -2.374, "energy_above_hull_meV_per_atom": 24, "band_gap_eV": 1.66, "gap_is_direct": false, "least_direct_gap_eV": 1.71, "density_g_per_cm3": 5.56, "volume_Å3_per_atom": 13.94, "magnetic_order": "antiferromagnetic", "kind_of_order_is_decided_in_this_method": true, "net_moment_μB_per_formula_unit": 0.0, "formation_energy_with_spin_orbit_eV_per_atom": -2.357, "band_gap_with_spin_orbit_eV": 1.67, "dimensions_of_bonding": 3, "is_polar": false, "nearest_neighbours_Å": {"Mn–F": 1.86, "Tl–F": 2.07}, "neighbours": {"Tl": "6 F (2 at 2.07 and 4 at 2.24 Å) [TlF₆ octahedron]", "Mn": "6 F (4 at 1.86 and 2 at 2.10 Å) [MnF₆ octahedron, uneven bonds]", "F1": "1 Mn at 1.86 Å and 1 Tl at 2.24 Å (Mn–F–Tl 137°)", "F2": "1 Tl at 2.07 Å and 1 Mn at 2.10 Å (Tl–F–Mn 138°)", "F3": "1 Mn at 1.86 Å and 1 Tl at 2.24 Å (Mn–F–Tl 136°)"}, "shortest_distances_of_other_pairs_Å": {"Tl–Mn": 3.8}, "lowest_mixture_of_other_formulas": [{"formula": "MnF3", "space_group": "C2/c", "share_of_atoms": 0.5, "formation_energy_eV_per_atom": -2.774, "structure_is_from": "the Materials Project"}, {"formula": "TlF3", "space_group": "Pnma", "share_of_atoms": 0.5, "formation_energy_eV_per_atom": -2.022, "structure_is_from": "the Materials Project"}], "energy_above_that_mixture_meV_per_atom": 24}, "structure": {"cell": {"a": 5.066, "b": 5.15, "c": 5.579, "alpha": 65.61, "beta": 63.41, "gamma": 62.55}, "sites": [["Tl", "1a", 0, 0, 0], ["Mn", "1h", 0.5, 0.5, 0.5], ["F", "2i", 0.1334, 0.4138, 0.7327], ["F", "2i", 0.2565, 0.8905, 0.2524], ["F", "2i", 0.4257, 0.7273, 0.7242]], "relaxed_in": "r²SCAN+U (U = 1.7 eV on Mn)", "before_relaxation": {"source": "a calculated one from the Alexandria database", "space_group": "P-1", "cell": {"a": 5.255, "b": 5.312, "c": 5.677, "alpha": 64.66, "beta": 62.9, "gamma": 62.12}, "sites": [["Tl", "1a", 0, 0, 0], ["Mn", "1h", 0.5, 0.5, 0.5], ["F", "2i", 0.1432, 0.4037, 0.7325], ["F", "2i", 0.2546, 0.8812, 0.2515], ["F", "2i", 0.4129, 0.7285, 0.7249]]}}, "notes_on_the_results": {"notes": ["Through its 6 F, Tl shares corners with 6 Mn. Through its 6 F, Mn shares corners with 6 Tl.", "Occupations of the d shells' natural orbitals, out of 1 for each spin, with U = 1.7 eV on Mn: Mn, majority 0.99 × 3, 0.97, 0.35 and minority 0.21, 0.12, 0.08, 0.06 × 2.", "The electrons with a U may settle in several states, and this is the lowest that a search found in this cell."]}, "run_times": {"relaxation_and_ground_state": ["The learned potential PET-OMat, first guess at the structure, which DFT may not use (8 atoms): 6 s on 4 vCPUs (Intel Xeon).", "Our DFT code, r²SCAN+U single point, 18 runs (spin-polarised): from 6 s (8 atoms, 80 k-points, light settings) to 26 s (16 atoms, 24 k-points, light settings) on 4 vCPUs, summing to 3.9 min.", "Our DFT code, r²SCAN+U single point, 3 runs (spin-polarised): from 18 s (16 atoms, 196 k-points) to 20 s (8 atoms, 392 k-points) on 16 vCPUs (Intel Xeon), summing to 57 s.", "Our DFT code, r²SCAN+U search for the lowest filling of the orbitals, 2 runs (spin-polarised, light settings): 12 s (8 atoms, 3×3×3 k-mesh) and 15 s (16 atoms, 12 k-points) on 4 vCPUs (Intel Xeon).", "Our DFT code, r²SCAN+U relaxation (8 atoms, 80 k-points, spin-polarised, 9 steps): 17 s on 16 vCPUs (Intel Xeon).", "Our DFT code, r²SCAN+U single point with band energies, 4 runs (16 atoms, spin-polarised): from 7 s (32 k-points, bands at 13 k-points) to 39 s (196 k-points, bands at 154 k-points) on 16 vCPUs (Intel Xeon), summing to 98 s.", "Our DFT code, r²SCAN+U+SOC single point with band energies (16 atoms, 32 k-points, bands at 13 k-points): 16 s on 16 vCPUs (Intel Xeon).", "Together these used 68 vCPU-minutes."]}}